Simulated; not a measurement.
{"property": "adsorption energy beyond DFT", "adsorbate": "AlCl3", "adsorbate_name": "aluminium trichloride", "adsorbate_formula": "AlCl3", "surface": "bare monoclinic HfO₂(-111)", "series": ["Adsorption of the methylaluminium chlorides on bare monoclinic HfO₂(-111), changing the number of Cl", "Adsorption of compounds of Al on bare monoclinic HfO₂(-111), changing the ligands", "Adsorption of the compounds MCl3 on bare monoclinic HfO₂(-111), changing the central atom M", "Adsorption of AlCl3 on bare oxides, changing the oxide", "Adsorption of AlCl3 on bare HfO₂, changing its form and face", "Adsorption of AlCl3 on monoclinic HfO₂(-111), changing how the surface is ended"], "definition": "The energy of the slab with one adsorbate, less those of the relaxed clean slab and the free adsorbate, so that a negative one means binding. It has no zero-point, thermal or spin–orbit term.", "slab": "The slab was cut from the bulk crystal, with 3 trilayers, of which the lowest is held. Its back is bare and relaxed. Its cell has 72 O and 36 Hf, and one adsorbate on one side, which is 0.76 per nm².", "structures": "A value beyond DFT is from single points on r²SCAN+rVV10's lattice and structures, and not at its own minimum. The structure with the adsorbate is the lowest found in which it stays whole, from poses that learned potentials proposed. Its Al is bonded to 1 O of the surface; 2 of its Cl are each bonded to 1 Hf of the surface.", "methods": {"RPA": "Exact exchange and the RPA's correlation on PBEsol's orbitals, with PAW, cutoffs of 570 eV for the orbitals and 200 eV for the response, and the DFT code's own corrections for that cutoff and for the mesh. It takes the whole slab, without spin, in a cell 22 Å high, with the Γ point, and the free adsorbate in a box. rSE adds renormalised single excitations.", "the functionals": "Plane-wave PAW DFT, with a dipole correction and Gaussian smearing of 0.01 eV, extrapolated to none. r²SCAN+rVV10 relaxed the slabs at a cutoff of 570 eV with the Γ point. rev-vdW-DF2, RPBE-D3, HSE06-D3 and ωB97M-V are self-consistent single points on those structures, at 510 eV (570 for ωB97M-V). D3 is the dftd3 library's, with zero damping for RPBE and Becke–Johnson damping for HSE06. The free adsorbate is in a box, at Γ. The DFT code's cutoffs are the middle of a smooth edge, and its single points have its search for lower electronic states. The slab's runs have no spin, and that with the adsorbate was tested for a magnetic state."}, "known_errors": {"beyond DFT": "This sort of face and adsorbate is unchecked against measurements. Against 13 measured energies of small molecules on bare TiO₂, RPA+rSE erred by 0.23 eV (29%) on average, nearly all by binding too strongly, which missed our marks; RPA erred by 0.06 eV (8%) on average, which met our marks; r²SCAN+rVV10 erred by 0.14 eV (18%) in the same cases. rSE can overshoot in bonds to a metal with an empty d shell. In 76 adsorptions on covalent faces, mostly weak ones (with a median of 0.4 eV), correcting a cluster to CCSD(T) moved RPA+rSE by 0.03 eV (6%) on average, and the RPA alone lay 0.09 eV (17%) from the result. In tests of convergence alone, a finer mesh or a higher response cutoff moved the RPA by 0.01 eV (1%) on average.", "the functionals": "Against 25 measured energies of small molecules on bare MgO, TiO₂ and ZnO, r²SCAN+rVV10 passed our check. It missed them by 0.12 eV on average (20% of their mean), always binding too strongly, and changes between like cases by 0.08 eV (23%). The other methods' errors in the energies were 9% in rev-vdW-DF2, 17% in RPBE-D3, 24% in HSE06-D3 and 19% in ωB97M-V. None of those adsorbates had Al or Cl, so this case counts as unchecked. In 76 adsorptions of molecules on silicon and, less often, its oxide and nitride, mostly weak ones, the mean differences from our values corrected to CCSD(T) were 8% (0.05 eV) for r²SCAN+rVV10, 10% for rev-vdW-DF2, 12% for ωB97M-V, 15% for RPBE-D3 and 17% for HSE06-D3. In 70 random cases, two searches that were at least as thorough as this one differed by over 0.05 eV in five (by up to 1.2 eV, or about 50%), and in a sixth only one of them found a minimum with the molecule whole. So a lower structure is missed in a few per cent or more. In 25 cases, 1.3 to 2 times the area moved the energy by 0.02 eV on average (1%), and 0.19 at most. In 27 cases on nine crystalline faces, a slab half as thick again moved it by 0.01 eV on average (1%) and 0.08 at most, but on rutile TiO₂(110) the thickness moved it by up to 0.3 eV (12%)."}, "notes": ["The energies count from a single molecule, but its vapour can be largely dimers or larger clusters, from which it would bind less strongly."], "adsorption_energy_eV": {"RPA+rSE": -3.49, "RPA": -3.37, "r²SCAN+rVV10": -3.6, "rev-vdW-DF2": -3.15, "RPBE-D3": -2.93, "HSE06-D3": -3.79, "ωB97M-V": -3.7}, "agreement": "All the methods agree on the sign.", "parts_of_RPA+rSE_eV": {"without_correlation": -2.68, "RPA_correlation": -0.69, "single_excitations": -0.12}, "structure": {"about": "In Å, from the slab's nearest atom, with z along the outward normal.", "cell_ang": [[11.87, 0.0, 0.0], [-4.945, 11.033, 0.0], [0.0, 0.0, 30.0]], "adsorbate": ["Al -0.50 -0.54 1.57", "Cl 0.97 -0.49 3.07", "Cl -2.09 0.97 1.79", "Cl -1.39 -2.56 1.52"], "nearest_atoms_of_the_slab": ["O 0.00 0.00 0.00", "Hf -1.63 1.08 -0.93", "Hf -2.16 -2.90 -1.12", "O -2.73 -0.84 -0.69", "O -2.70 2.95 -0.55", "O -0.13 -2.33 -1.33", "O -0.91 -4.67 -0.99", "O -3.36 -4.48 -0.49", "Hf 1.12 -0.73 -1.59", "O -0.26 2.66 -0.92"]}, "run_times": ["the RPA on PBEsol's orbitals, in the DFT code (112 atoms): 70 s on one H100.", "the RPA on PBEsol's orbitals, in the DFT code (108 atoms): 72 s on one H200.", "the RPA on PBEsol's orbitals, for the free adsorbate, in the DFT code (4 atoms): 21 s on one H100."]}